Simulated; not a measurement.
{"material": "amorphous La₈₄Al₁₆ oxide", "family": "amorphous high-κ oxides", "design": {"base": "La", "second": "Al", "second_percent": 16, "third": null, "third_percent": 0, "fourth": null, "fourth_percent": 0, "nitrogen": 0}, "nominal_atomic_percent": {"Al": 6.4, "La": 33.6, "O": 60.0}, "method": "One cell of this glass, which learned potentials quenched from the melt and DFT then relaxed. One cell's values scatter about the glass's. Springs kept the hot anions from pairing. So fast a quench leaves more disorder than a real glass has, and the composition may really crystallise or unmix. VASP then calculated the cells in r²SCAN+rVV10 at one k-point, without spin. A cell counts as relaxed if no force is over 0.15 eV/Å. A learned potential proposes how the ions follow a strain or a field, and directions in which it slides are pinned. That can leave one cell's modulus a fifth too high. The moduli are Voigt's averages, an upper bound. Neighbours are counted within 1.32 times the cation's usual distance to its three nearest anions, and their means are over the cations. The mean bond length averages each kind of bond's median. The formation energy is from the elements' crystals and molecules, whose runs had their own cutoff and k-meshes, with no correction. The electrons' responses are plain r²SCAN's. The spectrum is of independent electrons on a finer mesh, with the empty bands raised by HSE06's shift. Tauc's line is fitted where α is 30,000 to 200,000 per cm, and no gap is given where it ends well below the cells' lowest transitions. The index is at 633 nm, from ε∞ in a finite field, with that spectrum's dispersion.", "check_against_measurements": {"summary": "Against measurements on dense films and bulk glasses of oxides and oxynitrides, this method's mean error, and its root-mean-square error in a change, were: density 1% low and 5% (45 cases); Young's modulus 18% low and 21% (29 cases); index 1% high and 3% (34 cases); dielectric constant κ 3% low and 37% (76 cases); Tauc gap 13% low and 23% (31 cases, and 1 with no value). Over amorphous materials of all sorts, they were 1% high and 2% for 50 bond lengths, and 1% high and 13% for 53 coordination numbers. No formation energy or thermal conductivity was compared.", "properties": {"density": {"bar": "met", "least_change_taken_as_resolved": "12%"}, "Young's modulus": {"bar": "missed, with an error in a change of 21% (23% among films), against a bar of 11% and 64% for predicting no change", "least_change_taken_as_resolved": "26%"}, "refractive index": {"bar": "missed, with an error in a change of 4.1% among films, against a bar of 3.5% and 19% for predicting no change", "least_change_taken_as_resolved": "7%"}, "dielectric constant κ": {"bar": "missed, with an error in a change of 37% (45% among films), against a bar of 15% and 90% for predicting no change", "least_change_taken_as_resolved": "57%"}, "Tauc gap": {"bar": "missed, with an error in a change of 23%, against a bar of 9% and 39% for predicting no change", "least_change_taken_as_resolved": "26%"}, "mean bond length": {"bar": "missed, with an error in a change of 2.7% among films, against a bar of 2% and 22% for predicting no change", "least_change_taken_as_resolved": "4%"}, "mean coordination number": {"bar": "missed, with an error in a change of 13% (15% among films), against a bar of 10% and 69% for predicting no change", "least_change_taken_as_resolved": "17%"}}}, "known_limit": "In the comparison with measurements, five of nine films with much La or Zr had a calculated κ of 1.6 to 1.8 times the measured one, though two of LaLuO₃ had a third too little. So a rise in κ that comes from adding either may not be real.", "atoms_in_the_cell": {"Al": 7, "La": 33, "O": 60}, "density_g_per_cm3": 5.761, "youngs_modulus_gpa": 86.236, "mean_coordination": 5.975, "mean_bond_length_angstrom": 2.391, "formation_energy_ev_per_atom": -3.601, "static_dielectric_constant": 23.087, "refractive_index": 2.012, "tauc_gap_ev": 5.044, "bulk_modulus_gpa": 88.439, "shear_modulus_gpa": 32.238, "electronic_dielectric_constant": 3.925, "hse06_gap_between_levels_at_gamma_ev": 4.294, "failures": [], "structure_from_the_learned_potential": {"cubic_cell_side_angstrom": 11.827, "positions_angstrom": {"Al": [[7.783, 4.071, 3.875], [0.59, 1.86, 3.209], [9.227, 0.899, 0.177], [9.109, 2.34, 2.633], [3.159, 6.226, 3.149], [3.347, 3.49, 7.4], [4.207, 2.838, 10.483]], "La": [[10.063, 9.359, 11.308], [3.863, 3.029, 4.27], [0.314, 9.204, 7.585], [3.444, 0.674, 0.943], [2.342, 6.676, 6.143], [6.516, 9.46, 5.692], [0.245, 1.969, 11.099], [1.876, 5.154, 0.529], [8.603, 8.35, 2.808], [3.896, 5.772, 9.324], [0.429, 7.856, 2.88], [11.348, 4.695, 4.13], [2.335, 8.84, 11.319], [9.504, 7.207, 6.054], [7.73, 6.034, 8.876], [2.324, 0.039, 9.085], [9.864, 5.024, 0.429], [5.409, 0.829, 7.352], [5.936, 5.997, 5.714], [10.081, 11.148, 4.743], [4.515, 9.077, 2.284], [6.397, 0.409, 3.32], [5.665, 4.024, 1.288], [6.194, 11.149, 11.093], [7.695, 2.813, 10.086], [0.428, 11.03, 1.694], [6.768, 7.511, 11.633], [2.719, 10.707, 5.079], [11.731, 4.702, 8.561], [8.818, 3.076, 6.688], [4.793, 9.161, 8.6], [0.51, 1.685, 6.484], [8.959, 11.346, 8.279]], "O": [[10.416, 7.004, 3.955], [10.664, 11.765, 0.096], [9.651, 2.583, 11.666], [0.072, 4.317, 11.009], [7.454, 7.54, 7.217], [7.403, 4.97, 11.273], [7.576, 1.622, 8.089], [11.693, 6.809, 7.283], [10.801, 2.528, 2.955], [2.655, 7.284, 1.799], [5.639, 2.135, 11.252], [7.921, 10.519, 4.156], [5.009, 10.314, 4.112], [1.614, 5.964, 4.046], [9.382, 4.269, 8.859], [10.001, 9.548, 6.369], [6.89, 10.663, 7.682], [8.242, 0.488, 10.619], [7.568, 7.63, 4.632], [8.488, 3.989, 2.23], [0.433, 1.969, 8.855], [7.765, 9.43, 10.767], [5.427, 11.224, 1.409], [2.953, 1.872, 6.88], [1.796, 11.264, 11.355], [2.744, 1.968, 10.828], [6.918, 4.62, 7.443], [2.41, 9.405, 9.03], [5.731, 7.024, 9.612], [8.745, 4.903, 5.057], [0.451, 0.318, 4.06], [8.182, 2.321, 4.168], [4.727, 9.111, 11.384], [1.354, 2.953, 4.317], [5.284, 1.351, 5.114], [6.483, 7.962, 1.952], [1.198, 11.275, 6.972], [11.121, 3.769, 6.409], [4.286, 10.536, 6.773], [6.102, 4.424, 3.787], [10.637, 9.746, 2.895], [4.047, 4.465, 6.092], [0.282, 8.839, 0.641], [4.226, 7.257, 7.29], [3.608, 4.727, 2.374], [11.691, 5.552, 1.834], [9.997, 0.859, 6.576], [4.066, 4.405, 11.334], [2.163, 4.704, 7.907], [8.492, 0.954, 1.77], [1.504, 8.769, 5.27], [2.59, 10.558, 2.377], [9.161, 7.329, 0.524], [4.597, 11.61, 9.435], [4.827, 2.103, 2.291], [4.434, 3.252, 8.791], [10.663, 9.889, 9.232], [1.31, 1.616, 1.633], [4.169, 7.046, 4.297], [2.203, 6.59, 10.605]]}}, "structure_relaxed_by_dft": {"cubic_cell_side_angstrom": 11.823, "positions_angstrom": {"Al": [[7.732, 4.099, 3.923], [0.628, 1.793, 3.184], [9.191, 1.004, 0.16], [9.128, 2.39, 2.672], [3.208, 6.205, 3.113], [3.294, 3.407, 7.356], [4.193, 2.753, 10.448]], "La": [[10.048, 9.4, 11.348], [3.885, 3.038, 4.241], [0.279, 9.168, 7.601], [3.449, 0.629, 0.915], [2.349, 6.676, 6.134], [6.571, 9.443, 5.674], [0.247, 1.992, 11.107], [1.991, 5.181, 0.374], [8.643, 8.318, 2.832], [4.19, 5.639, 9.146], [0.461, 7.81, 2.851], [11.483, 4.636, 4.02], [2.36, 8.791, 11.275], [9.512, 7.083, 6.051], [7.789, 6.236, 8.956], [2.289, 0.016, 9.067], [9.899, 5.058, 0.442], [5.364, 0.836, 7.353], [5.942, 5.965, 5.775], [10.165, 11.047, 4.778], [4.521, 9.104, 2.313], [6.42, 0.421, 3.331], [5.667, 3.959, 1.255], [6.203, 11.202, 11.113], [7.639, 2.928, 10.022], [0.445, 10.995, 1.65], [6.739, 7.554, 11.697], [2.696, 10.728, 5.086], [11.74, 4.685, 8.519], [8.865, 2.979, 6.649], [4.756, 9.182, 8.592], [0.492, 1.668, 6.452], [8.913, 11.34, 8.319]], "O": [[10.424, 6.876, 3.957], [10.613, 0.002, 0.148], [9.635, 2.675, 11.626], [0.089, 4.355, 10.94], [7.414, 7.522, 7.178], [7.392, 4.996, 11.333], [7.55, 1.67, 8.057], [11.709, 6.79, 7.297], [10.83, 2.443, 2.96], [2.691, 7.294, 1.79], [5.633, 2.084, 11.233], [7.977, 10.534, 4.152], [5.021, 10.331, 4.176], [1.686, 5.908, 4.035], [9.317, 4.349, 8.714], [9.964, 9.44, 6.366], [6.853, 10.654, 7.711], [8.24, 0.558, 10.584], [7.603, 7.626, 4.633], [8.659, 4.117, 2.386], [0.401, 1.985, 8.825], [7.766, 9.455, 10.826], [5.481, 11.24, 1.453], [2.888, 1.822, 6.751], [1.741, 11.246, 11.327], [2.697, 1.978, 10.861], [6.442, 4.876, 8.025], [2.345, 9.425, 9.002], [5.722, 7.205, 9.659], [8.317, 4.928, 5.341], [0.493, 0.264, 4.049], [8.207, 2.369, 4.203], [4.709, 9.173, 11.507], [1.394, 2.907, 4.269], [5.313, 1.389, 5.125], [6.51, 8.033, 1.999], [1.084, 11.252, 6.947], [11.095, 3.768, 6.305], [4.173, 10.612, 6.838], [6.052, 4.388, 3.706], [10.665, 9.687, 2.878], [4.088, 4.412, 6.128], [0.312, 8.791, 0.619], [4.247, 7.271, 7.251], [3.634, 4.73, 2.275], [11.779, 5.529, 1.795], [9.971, 0.82, 6.568], [4.144, 4.356, 11.23], [2.159, 4.65, 7.87], [8.404, 1.103, 1.734], [1.5, 8.752, 5.242], [2.607, 10.582, 2.374], [9.166, 7.343, 0.495], [4.551, 11.617, 9.502], [4.786, 2.06, 2.286], [4.357, 3.002, 8.724], [10.588, 9.836, 9.245], [1.316, 1.562, 1.601], [4.209, 6.995, 4.295], [2.434, 6.579, 10.492]]}}, "run_times": ["melt and quench on the learned potential PET-MAD-S 1.6 (with VASP's single points, to correct its pressure), 6 runs (100 atoms): 3,838 to 4,785 s each on 4 vCPUs (Intel Xeon).", "r²SCAN+rVV10 relaxation in VASP, 6 runs (100 atoms): 521 to 2,326 s each on 16 vCPUs (AMD EPYC, Intel Xeon).", "r²SCAN response to a field in VASP, 4 runs (100 atoms): 1,794 to 4,649 s each on 16 vCPUs (AMD EPYC, Intel Xeon).", "r²SCAN+rVV10 force constants in VASP, 4 runs (100 atoms): 1,650 to 4,526 s each on 16 vCPUs (AMD EPYC, Intel Xeon).", "r²SCAN+rVV10 elastic constants in VASP, 6 runs (100 atoms): 1,984 to 4,798 s each on 16 vCPUs (AMD EPYC, Intel Xeon).", "HSE06 levels in VASP, 4 runs (100 atoms): 392 to 621 s each on 16 vCPUs (AMD EPYC).", "r²SCAN optical spectrum in VASP, 4 runs (100 atoms): 1,079 to 1,886 s each on 16 vCPUs (AMD EPYC, Intel Xeon).", "r²SCAN response to a field in VASP (again, by damped steps, as the Born charges had missed their sum rule) (100 atoms): 3,095 s on 16 vCPUs (Intel Xeon)."]}